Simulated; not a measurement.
{"formula": "Y2PdSi2", "space_group": "C2/m", "property": "relaxed structure and formation energy", "method": {"name": "r²SCAN", "program": "dft", "known_error": "On alloys and other crystals with few anions or none in our tests, it missed measured formation enthalpies by 0.05 eV per atom and volumes by 1.5% on average. Its competing phases and elements may have used any of our builds. Put on one zero, their energies agreed within 0.13 meV per atom in nine of ten, but about one magnetic run in fifty ended in another state."}, "notes": ["A learned potential took the relaxation's first steps, and DFT finished it. No distortion of lower symmetry was looked for, except any that an order of spins or orbitals brings, so the crystal may be unstable against one.", "The hull is built from a list of measured and predicted phases of these elements, in the same method. Most of those were relaxed by a learned potential and then loosely by DFT, which in a few left the potential's cell as it was.", "In our tests the cohesive energies of 22 transition metals missed by 0.4 eV per atom on average, and a compound carries its elements' errors in proportion.", "The states at the Fermi level are averaged over about 0.1 eV.", "A label such as Y1 counts that element's sites, in the structure's order.", "The formation energy is relative to hcp Y (ferromagnetic in r²SCAN, unlike the real metal; the moments lower that metal by about 40 meV per Y atom), fcc Pd (ferromagnetic in r²SCAN, unlike the real metal; the moments lower that metal by about 10 meV per Pd atom) and diamond Si.", "Our list of phases has no other structure of this formula, so none was compared.", "r²SCAN can give a metal moments that are too large, or that the real one lacks, and can choose the wrong order."], "values": {"formation_energy_eV_per_atom": -0.987, "energy_above_hull_meV_per_atom": 5, "cohesive_energy_eV_per_atom": 5.32, "band_gap_eV": 0.0, "states_at_fermi_level_per_eV_per_atom": 0.39, "unenhanced_sommerfeld_coefficient_mJ_per_K2_per_mol_of_atoms": 0.92, "density_g_per_cm3": 5.66, "volume_Å3_per_atom": 19.98, "magnetic_order": "ferromagnetic", "kind_of_order_is_decided_in_this_method": true, "net_moment_μB_per_formula_unit": 0.62, "dimensions_of_bonding": 3, "is_polar": false, "nearest_neighbours_Å": {"Si–Si": 2.47, "Pd–Si": 2.49, "Y–Si": 2.95}, "neighbours": {"Y1": "7 Si at 2.95 to 3.42 Å, 4 Pd (2 at 3.06, 1 at 3.09 and 1 at 3.12 Å) and 4 Y (1 at 3.57, 1 at 3.62 and 2 at 3.68 Å)", "Y2": "6 Si at 2.99 to 3.09 Å, 2 Pd at 3.22 Å and 6 Y at 3.49 to 3.68 Å", "Pd": "4 Si (2 at 2.49, 1 at 2.57 and 1 at 2.67 Å) and 6 Y at 3.06 to 3.22 Å", "Si1": "1 Si at 2.47 Å, 3 Pd (2 at 2.49 and 1 at 2.67 Å) and 5 Y (1 at 2.99, 2 at 3.02 and 2 at 3.08 Å) [1 more Y at 3.42 Å]", "Si2": "1 Si at 2.48 Å, 1 Pd at 2.57 Å (Si–Si–Pd 114°) and 7 Y at 2.95 to 3.09 Å"}, "shortest_distances_of_other_pairs_Å": {"Pd–Pd": 3.41}, "lowest_mixture_of_other_formulas": [{"formula": "Y3PdSi3", "space_group": "C2/m", "share_of_atoms": 0.7, "formation_energy_eV_per_atom": -0.965, "structure_is_from": "Alexandria"}, {"formula": "YPdSi", "space_group": "Pmmn", "share_of_atoms": 0.3, "formation_energy_eV_per_atom": -1.052, "structure_is_from": "the Materials Project"}], "energy_above_that_mixture_meV_per_atom": 5}, "structure": {"cell": {"a": 10.5, "b": 4.253, "c": 10.155, "beta": 118.2}, "sites": [["Y", "4i", 0.0041, 0, 0.3239], ["Y", "4i", 0.188, 0, 0.1044], ["Pd", "4i", 0.2724, 0, 0.6403], ["Si", "4i", 0.3666, 0, 0.4374], ["Si", "4i", 0.4869, 0, 0.1154]], "relaxed_in": "r²SCAN", "before_relaxation": {"source": "a calculated one from the Alexandria database", "space_group": "C2/m", "cell": {"a": 10.528, "b": 4.264, "c": 10.156, "beta": 118.11}, "sites": [["Y", "4i", 0.0021, 0, 0.3236], ["Y", "4i", 0.1868, 0, 0.1059], ["Pd", "4i", 0.2745, 0, 0.6395], ["Si", "4i", 0.3668, 0, 0.4357], ["Si", "4i", 0.4832, 0, 0.1143]]}}, "notes_on_the_results": {"notes": ["The relaxed crystal is itself among the listed phases, one from Alexandria."]}, "run_times": {"relaxation_and_ground_state": ["The learned potential PET-MAD, first guess at the structure, which DFT may not use (10 atoms): 12 s on 4 vCPUs (AMD EPYC).", "r²SCAN single point, 2 runs (10 atoms): 13 s (240 k-points, light settings) and 15 s (64 k-points, spin-polarised) on 4 vCPUs (AMD EPYC).", "r²SCAN single point, 20 runs (spin-polarised): from 8 s (10 atoms, 240 k-points, light settings) to 66 s (40 atoms, 80 k-points, light settings) on 16 vCPUs (AMD EPYC), summing to 7.5 min.", "r²SCAN relaxation (10 atoms, 240 k-points, spin-polarised, 7 steps): 30 s on 16 vCPUs (AMD EPYC).", "r²SCAN single point with band energies (10 atoms, 512 k-points, bands at 282 k-points, spin-polarised): 37 s on 16 vCPUs (AMD EPYC).", "Together these used 2.4 vCPU-hours."]}}